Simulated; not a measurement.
{"material": "Sb on AlN(000-1)", "family": "contacts to nitride semiconductors", "design": {"semiconductor": "AlN", "face": "(000-1)", "contact": "Sb"}, "name": "Sb on AlN(000-1)", "semiconductor": "AlN", "semiconductor_face": "(000-1)", "contact": "Sb", "contact_structure": "arsenic type", "contact_space_group": "R-3m", "spin": "none, so any magnetic order is left out", "terminating_element": null, "segregated_element": null, "method": "Periodic cells of alternating semiconductor and contact, each with two interfaces and its own orientation of the contact, which takes the strain. The learned potential PET-MAD chose each cell's endings and arrangement. Our DFT code then relaxed all but the semiconductor's middle in r²SCAN (PAW, 480 eV). A barrier joins r²SCAN's Fermi level to the bulk's HSE06 band edges through the electrostatic potential in that middle, with spin–orbit coupling in the valence edge. It is the named face's, and the interface energy is the mean of that face's and the opposite one's. The interface energy is against the bulk semiconductor and the strained contact, whose strain energy is the learned potential's, at the chemical potentials given, which are in the middle of any range that is left free, and against the pure element for any added atoms. That with no reservoir has each cell at the potentials that favour it least, of those that the two crystals allow. A relaxation has settled once its forces are under 0.12 eV/Å and the next step promises under 0.03 eV, or once they are under 0.35 eV/Å and two steps have gained under 0.03 eV.", "check_against_measurements": {"summary": "This method failed its comparison with measurements on such contacts. Against published electron barriers of 13 contacts on GaN and AlN, it was 1.16 eV off (root mean square), though studies of n-type and p-type layers differ by more than that among themselves. Within one study, the difference between two contacts was 1.00 eV off, which is worse than the 0.42 eV of predicting none. AlGaN₂, BN, most compounds and interface energies are unchecked. That comparison came before the search was made to favour stoichiometric faces, and a rerun of most of its cases was still worse than predicting none. The calculated gaps of GaN and AlN are 3.15 and 5.61 eV, against a measured 3.43 (Liu et al., MRS Proceedings) and 6.02 (Physical Review B 82, 075208, 2010). So these values are this method's, and aren't known to be a real contact's.", "properties": {}}, "notes": ["with one cell, the barrier is that of the arrangement found, and another search could give a different one", "on this polar face the barrier is rough, as the potential's slope in the semiconductor's middle is followed in a straight line to the face", "every interface is clean and at 0 K; the search lets the outer 3 to 4 Å of each crystal mix, which for a reactive metal can take up most or all of the contact, as that may be only 11 Å thick", "the search is short and can miss the lowest arrangement, and the barriers have no image lowering or band bending", "the k-mesh is shifted to leave out the zone's centre, so states at a band's very edge aren't sampled; a negative barrier means that the Fermi level lies in the band, and its size is rough", "VASP supplied the band edges' small steps from the k-mesh to the true extrema, and the spin–orbit shift", "in choosing the cells, any more or less N than a stoichiometric face has was priced at whichever end of the semiconductor's range of chemical potentials favours it least", "the search could add or remove outer atoms, so the element that meets the contact needn't be the one that usually ends this face"], "electron_barrier_eV": 2.26, "hole_barrier_eV": 3.35, "hse06_band_gap_eV": 5.61, "interface_energy_J_per_m2": 1.71, "interface_energy_with_no_reservoir_J_per_m2": 1.71, "values_are": "means over the cells", "cells_without_a_result": 0, "barrier_standard_error_eV": 0.27, "barrier_standard_error_is": "from the 0.27 eV by which such a contact's cells usually scatter", "chemical_potentials_against_the_elements_eV": {"Al": -1.63, "N": -1.63, "Sb": 0.0}, "cells": [{"contact_face": "(0001)", "contact_strains_percent": [-5.3, -5.3], "area_angstrom2": 58.5, "formula": "Al63N63Sb28", "electron_barrier_eV": 2.26, "hole_barrier_eV": 3.35, "interface_energy_J_per_m2": 1.71, "rough_electron_barrier_at_the_opposite_face_eV": 2.52, "k_mesh": [4, 4, 1], "largest_force_eV_per_angstrom": 0.05, "relaxation_settled": true, "thickest_mixed_layer_angstrom": 0.0, "contact_atoms": 28, "contact_atoms_over_3.6_angstrom_from_the_semiconductors": 16, "structure_from_the_learned_potential": {"lattice_angstrom": [[6.212, 5.38, 0.0], [-7.765, 2.69, 0.0], [0.008, 0.899, 37.736]], "species": ["Sb", "Sb", "Sb", "Sb", "Sb", "Sb", "Al", "Al", "Al", "Al", "Al", "Al", "Al", "N", "N", "N", "N", "N", "N", "N", "Al", "Al", "Al", "Al", "Al", "Al", "Al", "N", "N", "N", "N", "N", "N", "N", "Al", "Al", "Al", "Al", "Al", "Al", "Al", "N", "N", "N", "N", "N", "N", "N", "Al", "Al", "Al", "Al", "Al", "Al", "Al", "N", "N", "N", "N", "N", "N", "N", "Al", "Al", "Al", "Al", "Al", "Al", "Al", "N", "N", "N", "N", "N", "N", "N", "Al", "Al", "Al", "Al", "Al", "Al", "Al", "N", "N", "N", "N", "N", "N", "N", "Al", "Al", "Al", "Al", "Al", "Al", "Al", "N", "N", "N", "N", "N", "N", "N", "Al", "Al", "Al", "Al", "Al", "Al", "Al", "N", "N", "N", "N", "N", "N", "N", "Al", "Al", "Al", "Al", "Al", "Al", "Al", "N", "N", "N", "N", "N", "N", "N", "Sb", "Sb", "Sb", "Sb", "Sb", "Sb", "Sb", "Sb", "Sb", "Sb", "Sb", "Sb", "Sb", "Sb", "Sb", "Sb", "Sb", "Sb", "Sb", "Sb", "Sb", "Sb"], "cartesian_positions_angstrom": [[5.958, 5.442, -13.015], [-4.586, 2.438, -13.026], [1.733, 2.878, -13.019], [0.239, 5.32, -12.998], [-3.18, 5.624, -12.997], [-1.727, 2.505, -12.996], [6.21, 5.377, -10.281], [-4.655, 2.688, -10.286], [1.554, 2.693, -10.283], [0.006, 5.37, -10.274], [-1.561, 2.689, -10.272], [-3.099, 5.388, -10.272], [3.107, 5.38, -9.803], [-6.211, 3.586, -9.692], [-1.544, 6.277, -9.674], [-3.11, 3.592, -9.674], [-0.001, 3.579, -9.674], [1.532, 6.289, -9.629], [-1.53, 0.908, -9.627], [3.107, 3.562, -9.629], [-6.211, 3.586, -7.765], [-1.553, 6.273, -7.755], [-3.103, 3.587, -7.756], [-0.002, 3.588, -7.755], [-1.509, 0.919, -7.699], [1.512, 6.302, -7.702], [3.104, 3.537, -7.701], [3.106, 5.379, -7.244], [-4.66, 2.707, -7.171], [-7.748, 2.681, -7.17], [1.539, 2.679, -7.171], [-0.01, 5.374, -7.168], [-1.552, 2.702, -7.168], [-3.095, 5.372, -7.168], [-4.658, 2.699, -5.258], [-3.099, 5.376, -5.257], [-1.553, 2.697, -5.256], [-0.005, 5.375, -5.257], [0.009, -0.005, -5.257], [1.546, 2.684, -5.258], [3.107, 5.379, -5.273], [-6.212, 3.586, -4.683], [3.105, 3.588, -4.704], [-3.106, 3.587, -4.684], [-1.552, 6.275, -4.684], [-1.555, 0.894, -4.705], [-0.0, 3.585, -4.684], [1.556, 6.275, -4.704], [-6.212, 3.586, -2.781], [3.106, 3.586, -2.781], [-3.106, 3.586, -2.781], [-1.553, 6.276, -2.781], [-1.553, 0.897, -2.781], [0.0, 3.586, -2.781], [1.553, 6.276, -2.781], [-4.659, 2.69, -2.193], [-3.106, 5.38, -2.193], [-1.553, 2.69, -2.193], [0.0, 5.38, -2.193], [0.0, 0.0, -2.193], [1.553, 2.69, -2.193], [3.106, 5.38, -2.193], [-4.659, 2.69, -0.294], [-3.106, 5.38, -0.294], [-1.553, 2.69, -0.294], [0.0, 5.38, -0.294], [0.0, 0.0, -0.294], [1.553, 2.69, -0.294], [3.106, 5.38, -0.294], [-6.212, 3.586, 0.294], [3.106, 3.586, 0.294], [-3.106, 3.586, 0.294], [-1.553, 6.276, 0.294], [-1.553, 0.897, 0.294], [0.0, 3.586, 0.294], [1.553, 6.276, 0.294], [-6.212, 3.586, 2.193], [3.106, 3.586, 2.193], [-3.106, 3.586, 2.193], [-1.553, 6.276, 2.193], [-1.553, 0.897, 2.193], [0.0, 3.586, 2.193], [1.553, 6.276, 2.193], [-4.659, 2.69, 2.781], [-3.106, 5.38, 2.781], [-1.553, 2.69, 2.781], [0.0, 5.38, 2.781], [0.0, 0.0, 2.781], [1.553, 2.69, 2.781], [3.106, 5.38, 2.781], [-4.658, 2.69, 4.67], [-3.106, 5.381, 4.671], [-1.549, 2.693, 4.68], [0.002, 5.376, 4.68], [0.001, -0.001, 4.671], [1.551, 2.691, 4.68], [3.108, 5.38, 4.671], [-6.212, 3.582, 5.278], [3.109, 3.588, 5.276], [-3.11, 3.589, 5.277], [-1.556, 6.278, 5.276], [-1.552, 0.893, 5.276], [0.0, 3.586, 5.291], [1.558, 6.279, 5.277], [-1.55, 6.279, 7.16], [-1.556, 0.898, 7.161], [3.107, 3.584, 7.161], [-3.108, 3.585, 7.163], [-6.208, 3.587, 7.163], [1.552, 6.28, 7.162], [-0.0, 3.587, 7.198], [1.572, 2.68, 7.759], [-1.573, 2.679, 7.76], [0.0, 5.403, 7.76], [3.106, 5.379, 7.787], [6.211, 5.381, 7.786], [-3.103, 5.381, 7.787], [-4.658, 2.69, 7.794], [1.503, 2.724, 9.652], [-1.498, 2.718, 9.652], [-0.002, 5.32, 9.652], [3.106, 5.387, 9.664], [-1.545, 8.067, 9.663], [-3.112, 5.375, 9.664], [-4.658, 2.69, 9.674], [0.001, 3.587, 10.165], [-1.545, 0.9, 10.264], [3.099, 3.591, 10.264], [-1.554, 6.268, 10.265], [-6.208, 3.598, 10.267], [1.541, 6.274, 10.268], [-3.098, 3.576, 10.269], [-1.457, 1.019, 12.412], [2.958, 3.599, 12.415], [-1.487, 6.133, 12.413], [-6.272, 3.726, 12.417], [1.464, 6.151, 12.418], [-2.946, 3.565, 12.418], [0.002, 3.628, 15.615], [-3.887, 4.944, 15.742], [-3.117, 0.939, 15.738], [-6.99, 2.284, 15.742], [-4.668, 2.716, 17.38], [-0.769, 1.422, 17.322], [-1.534, 5.388, 17.318], [2.3, 4.064, 17.32], [-2.349, 3.17, 19.879], [1.553, 1.825, 19.847], [0.783, 5.846, 19.881], [4.666, 4.528, 19.854], [-6.988, 2.282, 21.486], [-3.101, 0.92, 21.506], [-3.894, 4.982, 21.488], [-0.006, 3.601, 21.494]]}, "structure_relaxed_in_r2scan": {"lattice_angstrom": [[6.212, 5.38, 0.0], [-7.765, 2.69, 0.0], [0.212, 0.91, 37.998]], "species": ["Sb", "Sb", "Sb", "Sb", "Sb", "Sb", "Al", "Al", "Al", "Al", "Al", "Al", "Al", "N", "N", "N", "N", "N", "N", "N", "Al", "Al", "Al", "Al", "Al", "Al", "Al", "N", "N", "N", "N", "N", "N", "N", "Al", "Al", "Al", "Al", "Al", "Al", "Al", "N", "N", "N", "N", "N", "N", "N", "Al", "Al", "Al", "Al", "Al", "Al", "Al", "N", "N", "N", "N", "N", "N", "N", "Al", "Al", "Al", "Al", "Al", "Al", "Al", "N", "N", "N", "N", "N", "N", "N", "Al", "Al", "Al", "Al", "Al", "Al", "Al", "N", "N", "N", "N", "N", "N", "N", "Al", "Al", "Al", "Al", "Al", "Al", "Al", "N", "N", "N", "N", "N", "N", "N", "Al", "Al", "Al", "Al", "Al", "Al", "Al", "N", "N", "N", "N", "N", "N", "N", "Al", "Al", "Al", "Al", "Al", "Al", "Al", "N", "N", "N", "N", "N", "N", "N", "Sb", "Sb", "Sb", "Sb", "Sb", "Sb", "Sb", "Sb", "Sb", "Sb", "Sb", "Sb", "Sb", "Sb", "Sb", "Sb", "Sb", "Sb", "Sb", "Sb", "Sb", "Sb"], "cartesian_positions_angstrom": [[6.004, 5.46, -13.022], [-4.588, 2.419, -12.999], [1.743, 2.956, -12.995], [0.198, 5.327, -13.004], [-3.188, 5.674, -12.987], [-1.746, 2.459, -12.995], [6.216, 5.376, -10.306], [-4.654, 2.689, -10.302], [1.553, 2.697, -10.296], [0.006, 5.368, -10.296], [-1.566, 2.689, -10.295], [-3.099, 5.394, -10.292], [3.107, 5.376, -10.05], [-6.209, 3.588, -9.686], [-1.539, 6.277, -9.673], [-3.11, 3.597, -9.676], [-0.008, 3.577, -9.673], [1.553, 6.275, -9.647], [-1.548, 0.893, -9.651], [3.107, 3.583, -9.636], [-6.211, 3.586, -7.782], [-1.549, 6.275, -7.775], [-3.105, 3.588, -7.776], [-0.002, 3.585, -7.775], [-1.535, 0.903, -7.742], [1.539, 6.284, -7.741], [3.107, 3.568, -7.735], [3.108, 5.38, -7.183], [-4.659, 2.696, -7.171], [-7.756, 2.687, -7.17], [1.547, 2.684, -7.169], [-0.003, 5.375, -7.167], [-1.554, 2.693, -7.17], [-3.099, 5.377, -7.167], [-4.659, 2.694, -5.272], [-3.102, 5.378, -5.27], [-1.553, 2.692, -5.271], [-0.002, 5.377, -5.27], [0.005, -0.002, -5.271], [1.549, 2.686, -5.27], [3.107, 5.38, -5.272], [-6.211, 3.586, -4.677], [3.106, 3.586, -4.684], [-3.105, 3.586, -4.678], [-1.552, 6.276, -4.678], [-1.552, 0.896, -4.684], [-0.0, 3.586, -4.678], [1.554, 6.277, -4.684], [-6.212, 3.586, -2.781], [3.106, 3.586, -2.781], [-3.106, 3.586, -2.781], [-1.553, 6.276, -2.781], [-1.553, 0.897, -2.781], [0.0, 3.586, -2.781], [1.553, 6.276, -2.781], [-4.659, 2.69, -2.193], [-3.106, 5.38, -2.193], [-1.553, 2.69, -2.193], [0.0, 5.38, -2.193], [0.0, 0.0, -2.193], [1.553, 2.69, -2.193], [3.106, 5.38, -2.193], [-4.659, 2.69, -0.294], [-3.106, 5.38, -0.294], [-1.553, 2.69, -0.294], [0.0, 5.38, -0.294], [0.0, 0.0, -0.294], [1.553, 2.69, -0.294], [3.106, 5.38, -0.294], [-6.212, 3.586, 0.294], [3.106, 3.586, 0.294], [-3.106, 3.586, 0.294], [-1.553, 6.276, 0.294], [-1.553, 0.897, 0.294], [0.0, 3.586, 0.294], [1.553, 6.276, 0.294], [-6.212, 3.586, 2.193], [3.106, 3.586, 2.193], [-3.106, 3.586, 2.193], [-1.553, 6.276, 2.193], [-1.553, 0.897, 2.193], [0.0, 3.586, 2.193], [1.553, 6.276, 2.193], [-4.659, 2.69, 2.781], [-3.106, 5.38, 2.781], [-1.553, 2.69, 2.781], [0.0, 5.38, 2.781], [0.0, 0.0, 2.781], [1.553, 2.69, 2.781], [3.106, 5.38, 2.781], [-4.66, 2.69, 4.672], [-3.108, 5.381, 4.674], [-1.55, 2.694, 4.688], [0.0, 5.375, 4.688], [-0.002, -0.001, 4.673], [1.547, 2.692, 4.688], [3.107, 5.38, 4.674], [-6.214, 3.579, 5.268], [3.108, 3.59, 5.266], [-3.114, 3.591, 5.268], [-1.558, 6.279, 5.266], [-1.553, 0.893, 5.265], [-0.001, 3.587, 5.29], [1.559, 6.28, 5.267], [-1.554, 6.282, 7.159], [-1.559, 0.896, 7.158], [3.108, 3.584, 7.16], [-3.115, 3.586, 7.163], [-6.211, 3.583, 7.163], [1.552, 6.283, 7.162], [-0.003, 3.587, 7.222], [1.578, 2.674, 7.732], [-1.584, 2.674, 7.732], [-0.002, 5.413, 7.731], [3.103, 5.378, 7.77], [6.206, 5.383, 7.775], [-3.103, 5.382, 7.771], [-4.663, 2.69, 7.784], [1.509, 2.717, 9.639], [-1.514, 2.714, 9.638], [-0.008, 5.33, 9.637], [3.104, 5.388, 9.661], [-1.552, 8.07, 9.669], [-3.11, 5.376, 9.664], [-4.666, 2.69, 9.682], [-0.003, 3.587, 10.058], [-1.552, 0.907, 10.25], [3.097, 3.591, 10.235], [-1.552, 6.269, 10.247], [-6.215, 3.602, 10.254], [1.536, 6.268, 10.243], [-3.102, 3.577, 10.246], [-1.452, 1.069, 12.419], [2.958, 3.614, 12.406], [-1.463, 6.094, 12.42], [-6.308, 3.777, 12.426], [1.45, 6.098, 12.409], [-2.94, 3.554, 12.423], [-0.155, 3.587, 15.625], [-4.063, 4.912, 15.632], [-3.23, 0.907, 15.64], [-7.134, 2.236, 15.67], [-4.799, 2.68, 17.272], [-0.912, 1.358, 17.284], [-1.737, 5.359, 17.235], [2.172, 4.042, 17.246], [-2.157, 3.201, 20.095], [1.723, 1.872, 20.043], [0.945, 5.882, 20.065], [4.85, 4.564, 20.102], [-6.784, 2.326, 21.694], [-2.95, 0.96, 21.691], [-3.719, 4.996, 21.702], [0.184, 3.652, 21.707]]}}], "run_times": ["structure search with the learned potential PET-MAD (154 atoms): 517 s on 16 vCPUs (Intel Xeon).", "r²SCAN relaxation in our DFT code (154 atoms): 169 s on 16 vCPUs (Intel Xeon).", "r²SCAN single point in our DFT code (154 atoms): 378 s on 16 vCPUs (Intel Xeon)."]}